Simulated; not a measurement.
{"property": "cleavage", "host": "Ti", "host_structure": "hcp", "plane": "(1 0 -1 0)", "series": ["The cleavage of hcp Ti", "The cleavage of hcp crystals on (1 0 -1 0)"], "definition": "The work of separation is the energy to part the crystal at a cut, per unit area, and so is the sum of the two new faces' energies. The rigid one moves the two sides apart with no atom relaxed, and the traction is its slope with the opening. The cut is the one with the lowest relaxed work that was found in the plane's own cell, and the lowest work also counts any wider cell that was searched. Griffith's toughness is the stress intensity at which a sharp mode-I crack on this plane releases the lowest work, by anisotropic elasticity in plane strain. It is given as a range over the directions of the crack's front. It leaves out lattice trapping and plastic flow, so a ductile metal's real toughness is far higher. The z axis is the plane's normal, so a slab's upper face is (1 0 -1 0).", "method": "r²SCAN in VASP 6.6.1 (a patched build), on 14 atoms that are 17.8 Å thick, in a cell of 2.94 × 4.64 Å, with about 12.5 Å of vacuum once they're apart. The learned potential PET-MAD ranked 3 cuts of the plane's own cell, and searched the lowest for other forms, in 96 relaxations from shakes and bursts of heat. It searched 3 doubled cells and the 2×2 one likewise, for reconstructions and stepped cuts, in 548 more. r²SCAN then relaxed the starts that are listed, and every value and structure here is DFT's. No atom was added or removed, and a reconstruction of a longer period would be missed. Proposed forms in which a layer peels off, or a whole dense plane of a clean face slides onto other sites, were left out, since in a metastable crystal they begin another phase. The slab's middle, with 4 of its atoms, was held as in the crystal. The rest was relaxed on 80 k-points, and the energy is on 242 k-points, with Methfessel–Paxton smearing of 0.16 eV and, where its faces differ, a dipole correction. A relaxation had that only if the slab has a gap and its two vacuum levels differ by over 1 eV. The closed cell has the same points in the plane, and its cut was opened by lengthening its third vector, with fewer points along that as it opens, which can move the curve's tail by up to 3% of the work. All values are from plane waves to 600 eV and the PAW dataset Ti_sv_GW. Stresses were corrected for the basis's Pulay stress. Moments, parallel on each face, were tried on any d elements among the atoms that lose bonds. A magnetic state is given if it's over 4 meV lower, so where moments are just setting in, a traction can be too high by a few per cent of the peak. PBEsol, RPBE and r²SCAN+rVV10 repeated the key energies, and the traction at r²SCAN's peak, as single points on its structures, strained to their own lattices, but for r²SCAN+rVV10, which is on r²SCAN's. The other functionals had the starting moments of r²SCAN's magnetic states, and tried no others. Bader's charges aren't given, since this crystal's density seems to have maxima between its atoms, each of which critic2 gives to one neighbour by chance. Neighbours are listed out to 3.50 Å, or to 1.22 times the nearest one's distance if that is more, and gaps are those on the k-mesh. There is no spin–orbit coupling, zero-point motion or temperature.", "known_errors": "The main method missed its check against published measurements, most of them taken from abstracts or at second hand: Griffith's toughness was off by 64% (1.3 MPa√m) at the median of 12 measured planes of metallic crystals, and too low in 9, as plastic flow adds to the real one, and the order was right in 60% of the pairs whose measurements differ by over 30%. The plane of lowest toughness was one that is seen to cleave most readily in 36 of 47 crystals. In a sample of planes, a finer k-mesh or a thicker slab moved the work by under 1%, but by 3% where a face reconstructs deeply. Single points in a second code, our DFT code, on the same structures gave most works within 2%, and all within about 4%. With dispersion a slab still attracts its images: twice the vacuum raised such functionals' works by up to 0.013 J/m², which is 3% of a layered crystal's. A harder search of the wider cells was then added wherever a wider form competes, except in metallic elements, but such a plane may have a still lower one. The traction is that of the cut of the lowest rigid work, and on the learned potential another cut's peak is over 10% lower in 4% of planes.", "doubts": ["Some of these results are doubtful; see the notes after them."], "rigid_work_of_separation_J_per_m2": {"r2SCAN": 4.33, "PBEsol": 4.5, "RPBE": 3.81, "r2SCAN+rVV10": 4.75}, "relaxed_work_of_separation_J_per_m2": {"r2SCAN": 4.25, "PBEsol": 4.45, "RPBE": 3.76, "r2SCAN+rVV10": 4.65}, "agreement_on_the_lowest_work": "The methods span 0.89 J/m², or 21% of their mean size.", "peak_traction_GPa": {"r2SCAN": 22.3, "PBEsol": 22.3, "RPBE": 19.5, "r2SCAN+rVV10": 23.2}, "agreement_on_the_traction": "The methods span 3.7 GPa, or 17% of their mean size.", "opening_at_the_peak_r2SCAN_ang": 0.8, "Griffith_toughness_r2SCAN_MPa_sqrt_m": [0.8, 0.82], "stiffness_along_the_normal_r2SCAN_GPa": 190, "cut": {"bonds_broken_in_the_cell": "2 Ti–Ti of 2.87 Å, 4 Ti–Ti of 2.94 Å", "outermost_atoms": "1 Ti on both faces", "gap_between_its_atomic_planes_ang": 1.7, "bonds_broken_per_nm2": 44.1, "rigid_work_per_broken_bond_r2SCAN_eV": 0.61}, "perfect_crystal_r2SCAN": {"space_group": "P6_3/mmc (194)", "conventional_cell_to_which_the_indices_refer": {"a_ang": 2.936, "c_ang": 4.638, "gamma": 120.0}, "atoms": [{"element": "Ti", "neighbours_ang": "6 Ti at 2.872, 6 Ti at 2.936"}]}, "rigid_opening_r2SCAN": {"columns": ["opening_ang", "energy_J_per_m2", "traction_GPa", "largest_moment_muB"], "rows": ["0 | 0.0 | 0.0 | –", "0.15 | 0.085 | 10.5 | –", "0.3 | 0.3 | 17.0 | –", "0.45 | 0.584 | 20.3 | –", "0.6 | 0.895 | 21.7 | 0.34", "0.8 | 1.339 | 22.3 | 0.38", "1.05 | 1.888 | 21.1 | 0.41", "1.4 | 2.569 | 17.3 | 0.44", "1.9 | 3.293 | 11.9 | 0.36", "2.6 | 3.904 | 5.31 | 0.7", "3.6 | 4.204 | 1.51 | 0.94", "apart | 4.33 | – | 0.93"]}, "starts_on_the_coarser_mesh_r2SCAN": [{"start": "the rigid cut", "work_J_per_m2": 4.49}, {"start": "the rigid cut", "cut": {"bonds_broken_in_the_cell": "4 Ti–Ti of 2.87 Å, 4 Ti–Ti of 2.94 Å", "outermost_atoms": "1 Ti on both faces", "gap_between_its_atomic_planes_ang": 0.85}, "work_J_per_m2": 4.95}, {"start": "the rigid cut", "cut": {"bonds_broken_in_the_cell": "8 Ti–Ti of 2.87 Å, 4 Ti–Ti of 2.94 Å", "outermost_atoms": "1 Ti on both faces", "shape": "the sides interlock by 0.85 Å"}, "work_J_per_m2": 7.45}, {"start": "a trial of moments", "work_J_per_m2": 4.25, "ended": "as the one given"}, {"start": "a shake of the best", "work_J_per_m2": 4.25}], "relaxed_slab_r2SCAN": {"work_function_eV": 4.12, "moment_muB_per_cell": 3.31, "outermost_atoms_of_either_face": [{"element": "Ti", "depth_ang": 0.0, "moved_outwards_ang": -0.11, "moved_sideways_ang": 0.0, "neighbours_ang": "2 Ti at 2.826, 4 Ti at 2.857, 2 Ti at 2.936", "moment_muB": 0.9}, {"element": "Ti", "depth_ang": 0.79, "moved_outwards_ang": -0.06, "moved_sideways_ang": 0.0, "neighbours_ang": "2 Ti at 2.829, 4 Ti at 2.857, 2 Ti at 2.890, 2 Ti at 2.936", "moment_muB": 0.15}, {"element": "Ti", "depth_ang": 2.41, "moved_outwards_ang": 0.02, "moved_sideways_ang": 0.0, "neighbours_ang": "4 Ti at 2.828, 4 Ti at 2.878, 4 Ti at 2.941", "moment_muB": 0.06}], "structure": {"cell_ang": [[2.936, 0.0, 0.0], [0.0, 4.638, 0.0], [0.0, 0.0, 28.6]], "atoms_ang": ["Ti 0.000 -1.159 6.359", "Ti 1.468 -3.478 7.153", "Ti 1.468 -1.159 8.774", "Ti 2.936 -3.478 9.641", "Ti 2.936 -1.159 11.328", "Ti 4.404 -3.478 12.183", "Ti 4.404 -1.159 13.878", "Ti 5.872 -3.478 14.725", "Ti 5.872 -1.159 16.420", "Ti 7.340 -3.478 17.276", "Ti 7.340 -1.159 18.962", "Ti 8.808 -3.478 19.830", "Ti 8.808 -1.159 21.451", "Ti 10.276 -3.478 22.244"]}}, "notes_on_the_results": {"doubts": ["From either of two starts, a single point for PBEsol's value kept under half the moments of the state that it repeats, so it may be another magnetic state's.", "From either of two starts, a single point for RPBE's value kept under half the moments of the state that it repeats, so it may be another magnetic state's.", "In r²SCAN this structure is unstable, or nearly so, even with no load: its lowest phonon is 0.85i THz at q = (0.667, -0.333, 0.5), and its stiffness's least eigenvalue 52 GPa. So the values are those of a crystal that may distort only as far as its cell and symmetry allow.", "r²SCAN gave the host's atoms at the faces moments of up to 0.93 μB, though the crystal isn't a magnet. It tends to overstate metals' magnetism.", "Real hcp Ti is stable, but its calculated phonon at H is slightly imaginary. "]}, "run_times": ["r²SCAN relaxation of the crystal, in VASP (2 atoms): 612 s on 16 vCPUs (AMD EPYC).", "a search of cuts and their faces on the learned potential PET-MAD (14 atoms): 150 s on 16 vCPUs (AMD EPYC).", "r²SCAN relaxation of a slab, in VASP, 4 runs (14 atoms): 1,482 to 4,189 s each on 16 vCPUs (AMD EPYC).", "r²SCAN relaxation of a slab, from a shake, in VASP (14 atoms): 8,031 s on 16 vCPUs (AMD EPYC).", "r²SCAN single point of a slab, in VASP, 5 runs (14 atoms): 649 to 7,842 s each on 16 vCPUs (AMD EPYC).", "r²SCAN single point of the closed cell, in VASP (14 atoms): 2,562 s on 16 vCPUs (AMD EPYC).", "r²SCAN single point of a partly opened cut, in VASP, 9 runs (14 atoms): 1,969 to 15,430 s each on 16 vCPUs (AMD EPYC, Intel Xeon).", "a single point, in VASP, with no result as it passed its time limit: 36,004 s on 16 vCPUs (AMD EPYC).", "r²SCAN single point of a partly opened cut, in VASP (14 atoms): 7,310 s on 32 vCPUs (Intel Xeon).", "PBEsol relaxation of the crystal, in VASP (2 atoms): 144 s on 16 vCPUs (AMD EPYC).", "PBEsol single point of the closed cell, in VASP (14 atoms): 1,022 s on 16 vCPUs (AMD EPYC).", "PBEsol single point of a slab, in VASP, 4 runs (14 atoms): 1,675 to 2,504 s each on 16 vCPUs (AMD EPYC, Intel Xeon).", "PBEsol single point of a partly opened cut, in VASP, 2 runs (14 atoms): 3,802 to 5,812 s each on 16 vCPUs (AMD EPYC).", "RPBE relaxation of the crystal, in VASP (2 atoms): 90 s on 16 vCPUs (AMD EPYC).", "RPBE single point of the closed cell, in VASP (14 atoms): 1,600 s on 16 vCPUs (Intel Xeon).", "RPBE single point of a slab, in VASP, 4 runs (14 atoms): 2,025 to 3,062 s each on 16 vCPUs (AMD EPYC, Intel Xeon).", "RPBE single point of a partly opened cut, in VASP, 2 runs (14 atoms): 3,109 to 6,810 s each on 16 vCPUs (AMD EPYC, Intel Xeon).", "r²SCAN+rVV10 single point of the closed cell, in VASP (14 atoms): 2,384 s on 16 vCPUs (AMD EPYC).", "r²SCAN+rVV10 single point of a slab, in VASP, 3 runs (14 atoms): 18,665 to 32,412 s each on 16 vCPUs (AMD EPYC, Intel Xeon).", "r²SCAN+rVV10 single point of a partly opened cut, in VASP (14 atoms): 8,685 s on 16 vCPUs (AMD EPYC).", "a search of faces in a wider cell on the learned potential PET-MAD, 4 runs (28 to 56 atoms): 223 to 981 s each on 16 vCPUs (AMD EPYC, Intel Xeon).", "r²SCAN phonons and stiffness of the unstrained crystal, in VASP (36 atoms): 7,908 s on 32 vCPUs (AMD EPYC)."]}